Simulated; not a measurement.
{"formula": "Ti3Ni2IrGa3", "space_group": "P-62m", "property": "magnetic ground state among collinear orders", "method": {"name": "r²SCAN", "program": "dft", "known_error": "On metals with no moment on V to Ni or in an f shell in our tests, it told rightly whether a magnet has a net moment or is an antiferromagnet in 4 of 7, gave moments to 7 of 18 that have no magnetic order, and made weak magnets' moments several times too large. Its competing phases and elements may have used any of our builds. Put on one zero, their energies agreed within 0.13 meV per atom in nine of ten, but about one magnetic run in fifty ended in another state."}, "notes": ["The moments are spins alone, and a site's is that within a sphere whose radius is about 0.4 of its atom's shortest bond.", "The values with spin–orbit coupling rest on a further run, with no atom moved and the spins started along c. All the others leave it out.", "The polarisation is averaged over about 0.1 eV.", "Moments that are too large can reverse the polarisation's sign, as they do in iron.", "In our tests r²SCAN made most magnetic metals' net moments too large, a few by over half. A weak moment can be several times too large, and even a large one may not be real."], "caution": "Some of these results are doubtful; see the notes after them.", "values": {"magnetic_order": "ferromagnetic", "kind_of_order_is_decided_in_this_method": true, "net_moment_μB_per_formula_unit": 1.54, "magnetisation_T": 0.14, "site_moments_μB": {"Ti": 0.27, "Ni": 0.23, "Ir": 0.03}, "spin_polarisation_at_fermi_level_percent": 39, "with_spin_orbit": {"sizes_of_spin_moments_μB": {"Ti": 0.28, "Ni": 0.23}, "net_spin_moment_μB_per_formula_unit": 1.55}, "without_it_on_the_same_k_points": {"sizes_of_spin_moments_μB": {"Ti": 0.28, "Ni": 0.23}, "net_spin_moment_μB_per_formula_unit": 1.56}, "list_of_orders": [{"order": "parallel spins", "energy_meV_per_magnetic_atom": 0}, {"order": "no moments", "energy_meV_per_magnetic_atom": 16.3}]}, "structure": {"cell": {"a": 7.049, "c": 2.955}, "sites": [["Ti", "3f", 0.3778, 0, 0], ["Ni", "2d", "1/3", "2/3", 0.5], ["Ir", "1a", 0, 0, 0], ["Ga", "3g", 0.7003, 0, 0.5]], "relaxed_in": "r²SCAN", "starting_structure": "a calculated one from the Open Quantum Materials Database"}, "ground_state": {"method": "r²SCAN", "program": "dft", "energy_above_hull_meV_per_atom": 72}, "notes_on_the_results": {"notes": ["By their coarse meshes of k-points, the list's energies can be several meV off.", "DFT often gives a metal weak moments that the real one lacks, so this one's may not be real.", "This is the lowest state found from seven collinear starts. The list's distances and energies, per Ti or Ni atom, are from rougher runs with fewer k-points, on the structure relaxed from parallel spins. With the two compared states relaxed and with the full k-points, the best other state lies 17.4 meV per Ti or Ni atom higher."]}}